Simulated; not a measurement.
{"formula": "Ca2Ir2Ge", "space_group": "C2/c", "property": "surface energy and work function", "of": {"face": "(1 1 0)", "termination": "Ca, with Ir at 1.02 Å beneath it as cut"}, "method": {"name": "r²SCAN on a slab", "program": "dft", "known_error": "In our r²SCAN tests, work functions were 0.2 eV too low on average and up to 0.7 (37 faces of 16 crystals), and five elements' mean surface energies within 21% of measurement; compounds' are untested."}, "notes": ["The surface stress is rough: in our test on one face of a metal, it went from 0.8 to 1.9 N/m with the mesh and the thickness.", "The cut parts a slightly buckled plane of atoms, and a face that ends in the whole plane can have very different values.", "The slab is bare and stoichiometric. A learned potential (PET-OMat) chose its cut and starting positions, from which r²SCAN relaxed it. A reconstruction may have been missed, and no other thickness was tried.", "The values leave out spin–orbit coupling."], "structure": {"cell": {"a": 9.733, "b": 5.771, "c": 7.54, "beta": 101.5}, "sites": [["Ca", "8f", 0.1459, 0.1376, 0.1415], ["Ir", "8f", 0.1369, 0.3509, 0.5104], ["Ge", "4e", 0, 0.5815, 0.25]], "relaxed_in": "r²SCAN", "starting_structure": "a calculated one from the Open Quantum Materials Database", "slab": {"atoms": 30, "thickness_A": 14.8, "surface_cell": {"a": 5.66, "b": 7.54, "gamma": 99.9}}}, "values": {"surface_energy_J_per_m2": 1.33, "work_function_eV": 2.75, "tensile_surface_stress_averaged_over_directions_N_per_m": 1.2, "outer_atoms_move_out_from_slab_middle_A": {"Ca": -0.19}}, "ground_state": {"method": "r²SCAN", "program": "dft", "energy_above_hull_meV_per_atom": 0, "magnetic_order": "none"}, "notes_on_the_results": {"notes": ["The cut breaks 19.0 Ca–Ir (2.98 to 3.11 Å), 16.7 Ca–Ca (3.47 to 3.71 Å), 9.5 Ca–Ge (3.12 to 3.42 Å) and 2.4 Ir–Ir (2.52 Å) bonds per nm², besides 4.8 Ca–Ge (3.67 Å) contacts, for the two new faces together."]}, "run_times": {"this_property": ["The learned potential PET-OMat, first guess at the structure, which DFT may not use (10 atoms): 20 s on 4 vCPUs (Intel Xeon).", "The learned potential PET-OMat, screening and relaxations of candidate slabs, 3 runs (at most 112 atoms): from 30 s (1 face) to 2.9 min (15 faces) on 16 vCPUs (Intel Xeon), summing to 4.0 min.", "r²SCAN relaxation in a fixed cell, 4 runs (cell with vacuum): from 45 s (30 atoms, 35 k-points, 6 steps) to 81 s (40 atoms, 28 k-points, 7 steps) on 16 vCPUs (AMD EPYC), summing to 4.0 min.", "r²SCAN single point, 8 runs: from 16 s (10 atoms, 900 k-points) to 88 s (40 atoms, 60 k-points, cell with vacuum) on 16 vCPUs (AMD EPYC), summing to 6.5 min.", "Together these used 3.9 vCPU-hours.", "These runs were for 4 cuts of its faces together."]}}